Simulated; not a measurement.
{"formula": "Y5Pb3", "space_group": "P6_3/mcm", "property": "relaxed structure and ground state", "method": {"name": "r²SCAN+rVV10", "program": "dft", "spin_orbit_shift_from": {"band gap": "r²SCAN+rVV10+SOC", "formation energy": "r²SCAN+rVV10+SOC"}, "in_general": "The crystal is relaxed with density functional theory in a plane-wave PAW code, using r²SCAN+rVV10, with spin. That is r²SCAN, a meta-GGA functional, with the nonlocal rVV10 term for dispersion forces. DFT starts from a learned potential's guess (PET-MAD or PET-OMat) where that lies near the starting structure, and from the starting structure too where the guess goes far. A few collinear magnetic orders are tried wherever a moment survives, and the relaxation keeps the starting symmetry unless such an order lowers it. All this is at 0 K, for perfectly ordered crystals, without zero-point energy, spin–orbit coupling or a Hubbard U."}, "values": {"volume_Å3_per_atom": 29.03, "density_g_per_cm3": 7.62, "formation_energy_eV_per_atom": -0.757, "cohesive_energy_eV_per_atom": 4.64, "band_gap_eV": 0.0, "formation_energy_with_spin_orbit_eV_per_atom": -0.775, "band_gap_with_spin_orbit_eV": 0.0, "magnetic_order": "ferromagnetic", "net_spin_moment_μB_per_formula_unit": 0.32, "largest_atomic_spin_moment_μB": 0.04}, "structure": {"cell": {"a": 8.999, "c": 6.621}, "sites": [["Y", "4d", "1/3", "2/3", 0], ["Y", "6g", 0.2389, 0, 0.25], ["Pb", "6g", 0.6063, 0, 0.25]], "relaxed_in": "r²SCAN+rVV10", "starting_structure": "a calculated one from the Materials Project", "before_relaxation": {"space_group": "P6_3/mcm", "cell": {"a": 9.034, "c": 6.658}, "sites": [["Y", "4d", "1/3", "2/3", 0], ["Y", "6g", 0.2389, 0, 0.25], ["Pb", "6g", 0.6065, 0, 0.25]]}}, "notes_on_the_results": {"notes": ["Relaxed Y₅Pb₃: space group P6_3/mcm, 16 atoms in the primitive cell, 29.03 Å³ per atom, 7.62 g/cm³", "Neighbours: Y1 has 6 Pb at 3.23 Å and 8 Y (2 at 3.31 and 6 at 3.87 Å). Y2 has 5 Pb (2 at 3.09, 1 at 3.31 and 2 at 3.59 Å) and 10 Y (2 at 3.72, 4 at 3.87 and 4 at 3.95 Å). Pb has 9 Y at 3.09 to 3.59 Å. The shortest Pb–Pb distance is 3.82 Å.", "Formation energy: −0.757 eV per atom, from hcp Y (space group P6_3/mmc, ferromagnetic in r²SCAN+rVV10, unlike the real metal; the moments lower it by about 40 meV per atom) and fcc Pb (space group Fm-3m).", "Magnetism: undecided, since the lowest states are too close to rank with confidence. One has no moments, and the results here are for another, which is ferromagnetic, with a net moment of 0.32 μB per formula unit (μ₀M = 0.016 T). The moments within atomic spheres, whose radii are about 0.4 of each atom's shortest bond and so grow with it, are Y1 0.04 μB. DFT often gives a metal weak moments that the real one lacks, so these may not be real.", "No state is clearly lower than this one, of those found from eight collinear starts. On the structure relaxed from parallel spins, rougher runs with fewer k-points give the states these energies in meV per Y: parallel, −1.2; no moments, 0. With the full k-points, and relaxed only where that promised a gain, the best other state lies 0.1 meV per Y higher. One rougher run, whose opposed spins are slight within the atomic spheres, ended 0.4 meV per Y above parallel spins, and isn't counted among the other states.", "Band gap (r²SCAN+rVV10): none, so it is a metal. The density of states at the Fermi level, averaged over about 0.1 eV, is 0.51 per eV per atom. Its spin polarisation is 0%.", "In r²SCAN+rVV10 it is a metal with spin–orbit coupling and without it. The density of states isn't corrected, since the ground state and the runs with and without the coupling don't all have the same net moment, which may or may not be the coupling's doing.", "Spin moments in μB with the coupling (and without it, on the same k-mesh), started from the ground state's own along c: net 0.63 (0.61) per formula unit. Orbital moments aren't counted.", "In r²SCAN+rVV10 the coupling lowers the formation energy by 0.018 eV per atom, to −0.775."]}, "run_times": {"this_calculation": ["r²SCAN+rVV10 single point, 2 runs (16 atoms): 13 s (96 k-points, light settings) and 39 s (36 k-points, spin-polarised) on 4 vCPUs (AMD EPYC).", "r²SCAN+rVV10 single point, 10 runs: from 8 s (16 atoms, 288 k-points) to 69 s (32 atoms, 48 k-points, spin-polarised, light settings) on 16 vCPUs (AMD EPYC), summing to 4.8 min.", "r²SCAN+rVV10 relaxation (16 atoms, 96 k-points, 5 steps): 12 s on 16 vCPUs (AMD EPYC).", "r²SCAN+rVV10 single point with band energies (16 atoms, 288 k-points, bands at 68 k-points, spin-polarised): 49 s on 16 vCPUs (AMD EPYC).", "r²SCAN+rVV10 single point with density of states (16 atoms, 80 k-points, 640-point k-mesh for the density of states, spin-polarised): 19 s on 16 vCPUs (AMD EPYC).", "r²SCAN+rVV10+SOC single point with density of states (16 atoms, 80 k-points, 640-point k-mesh for the density of states): 4.0 min on 16 vCPUs (AMD EPYC).", "Together these used 2.8 vCPU-hours."]}}